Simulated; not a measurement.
{"formula": "La4Ir2Se", "space_group": "R-3m", "property": "optical response and colour of a metal", "method": {"name": "r²SCAN+rVV10", "program": "dft", "known_error": "In our tests on 21 metals, its reflectance near 633 nm missed the measured one by 4 percentage points in the median, but by 19 to 28 in copper, TiN and AuAl₂, and in an earlier test by 38 in VN."}, "notes": ["The spectrum is that of independent particles, without local fields or spin–orbit coupling. The free electrons' damping isn't calculated, but taken as 0.1 eV. The transitions between bands are smeared by 0.1 eV, and their lifetimes, which would smooth peaks and dips, are left out.", "A reflectance is a flat surface's at normal incidence, and the colour is that of its mirror reflection in daylight. They and ε are means over polarisations. The film is free-standing and has that mean ε, and the sunlight is AM1.5G. The sphere is far smaller than the wavelength, and a value for a range is a mean over photon energy. The dip is the lowest clear local minimum from 390 to 750 nm, and its place is only rough.", "Local fields would change ε most for light polarised perpendicular to its layers. r²SCAN+rVV10 misplaces the f levels of La, so the transitions from or to them are unreliable.", "The lowest plasmon is taken as the first energy at which ε₁ rises through zero with an ε₂ under 2, or under 5 if that zero is sharp. The strongest peak of energy loss can lie far higher. Over 8 eV ε₁ often grazes zero, so the plasmon can be many eV wide, and another zero could have counted. Its energy hasn't been tested against measurement."], "values": {"unscreened_plasma_energy_of_free_electrons_eV": 1.15, "least_unscreened_plasma_energy_over_polarisations_eV": 0.84, "polarisation_of_plasmon_and_onset": "across c", "lowest_plasmon_eV": 10.89, "interband_onset_eV": null, "reflectance_percent": {"450 nm": 36, "550 nm": 27, "633 nm": 33, "650 nm": 41}, "permittivity_at_633_nm": {"ε1": 0.25, "ε2": 5.9}, "dip_in_reflectance": {"wavelength_nm": 540, "reflectance_percent": 27}, "interband_ε2": {"0.5 eV": 79, "0.75 eV": 34, "1 eV": 24, "1.25 eV": 24, "1.5 eV": 25, "2 eV": 5.8, "3 eV": 13, "5 eV": 8.5}, "colour_CIELAB": {"L*": 61, "a*": 5, "b*": -10, "C*": 11}, "sunlight_absorbed_by_an_opaque_piece_percent": 52, "daylight_through_a_10_nm_film_percent": 52, "width_of_hyperbolic_range_eV": 0.0, "absorption_of_a_small_sphere_in_water_um2_per_um3": {"400 to 700 nm": 15, "700 to 1350 nm": 6.6}, "mean_interband_ε2_from_800_to_2500_nm": 32}, "structure": {"cell": {"a": 4.21, "c": 40.967}, "sites": [["La", "6c", 0, 0, 0.1246], ["La", "6c", 0, 0, 0.2846], ["Ir", "6c", 0, 0, 0.4228], ["Se", "3a", 0, 0, 0]], "relaxed_in": "r²SCAN+rVV10", "starting_structure": "a calculated one from the Alexandria database"}, "ground_state": {"method": "r²SCAN+rVV10", "program": "dft", "energy_above_hull_meV_per_atom": 27, "magnetic_order": "none"}, "notes_on_the_results": {"notes": ["The free electrons' plasma energy is 1.15 eV (1.3 across c and 0.8 along c). The plasmon is given for light polarised across c, where the crystal conducts best. That polarisation's ε₁ first rises through zero at 0.84 eV, but with an ε₂ of 20 that is too damped to count as a plasmon. The lowest zero that is sharp, or has little loss, is the plasmon at 10.89 eV.", "Up to 8 eV, the mean ε₂ of the transitions between bands has local peaks of 96 at 0.4 eV, 16 at 3.3 eV, 11 at 4.8 eV and 7.2 at 6.0 eV. For light polarised across c, the ε₂ of the transitions between bands is already over 1 at 0.3 eV, the lowest energy that is looked at, so no onset is given. A clear window, in which it stays under 1 just above the plasmon, is looked for only where the plasmon lies under 5 eV.", "Between 0.5 and 5 eV, a small sphere of it in water absorbs with its most prominent peak at 1.91 eV, where its cross-section for each volume is 29 μm² per μm³ and ε is −1.9 + 6.2i for the polarisation that absorbs most. By 5 eV that cross-section has risen further, to 63. The sphere's plasmon needs ε₁ near −3.5 and a small ε₂.", "From 0.45 eV to 0.79 eV, ε₁ is negative for one polarisation and positive for another, and that is the widest of several such stretches. But to count as hyperbolic it has to be larger in size than ε₂ in both, and no such range is 0.05 eV wide. Within that stretch it comes nearest at 0.60 eV, where ε is −25 + 52i across c and 30 + 60i along c."]}, "run_times": {"this_property": ["r²SCAN+rVV10 single point with independent-particle optics (7 atoms, 392 k-points, 163 bands, k·p interpolation between the k-points): 97 s on 4 vCPUs (AMD EPYC)."]}}